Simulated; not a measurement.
{"formula": "La3Y5O12", "space_group": "P1", "property": "Pockels effect", "method": {"name": "r²SCAN perturbation theory for χ⁽²⁾, the Raman tensors, the Born charges and the vibrations at Γ, in a clamped cell at 0 K and at low optical frequency", "program": "The DFT code, with our own scripts for combining those by Veithen, Gonze and Ghosez's formula", "known_error": "In our tests on ten bulk crystals with gaps over 1.5 eV in r²SCAN, a main entry was typically 16% from the measured one and 0.6 to 1.3 times it, but three or four times off against films of AlN and GaN, and other entries were rougher."}, "notes": ["r is in Voigt's notation, with x along a and y in the plane of a and b. Symmetry gives the entries that aren't listed, and all change sign in the inverted crystal.", "Each largest value is over all polarisations of the light and directions of the field. The field's sense, which isn't given, is the one that makes r positive, and its parts' signs follow that.", "A field E changes the refractive index n by −n³rE/2.", "The electrons' and the ions' parts are given for the six largest entries only.", "The remaining notes are on the crystal's structure and ground state.", "The gap in r²SCAN is typically 20 to 30% too narrow, by our tests."], "values": {"largest_r_pm_per_V": 0.5, "largest_n3r_pm_per_V": 3.83, "largest_n3r_over_the_permittivity_along_the_field_pm_per_V": 0.26, "of_the_largest_r": {"light_polarised": "at θ = 53° from z and φ = −154° from x", "field": "at θ = 34° from z and φ = −26° from x", "electrons_part_pm_per_V": 0.1, "ions_part_pm_per_V": 0.4, "clamped_permittivity_along_the_field": 14.9, "vibrations_that_give_most": [{"frequency_cm-1": 252, "part_pm_per_V": 0.28, "kinetic_energy": "75% on O and 21% on Y"}, {"frequency_cm-1": 344, "part_pm_per_V": -0.28, "kinetic_energy": "93% on O"}]}, "r_pm_per_V": {"r11": 0.4, "r43": -0.32, "r22": 0.31, "r32": -0.22, "r13": 0.18, "r53": -0.18, "r62": -0.11, "r41": -0.11, "r33": 0.1, "r23": -0.06, "r42": 0.03, "r31": -0.02, "r21": -0.02, "r51": -0.01, "r52": 0.01, "r63": 0.01, "r12": -0.01, "r61": 0.0}, "electrons_parts_pm_per_V": {"r11": 0.09, "r43": -0.13, "r22": 0.1, "r32": -0.12, "r13": 0.01, "r53": -0.06}, "ions_parts_pm_per_V": {"r11": 0.31, "r43": -0.2, "r22": 0.21, "r32": -0.1, "r13": 0.17, "r53": -0.11}, "refractive_indices_for_light_polarised": {"at θ = 88° from z and φ = 60° from x": 1.965, "at θ = 67° from z and φ = −31° from x": 1.968, "at θ = 23° from z and φ = 154° from x": 1.969}}, "structure": {"cell": {"a": 9.408, "b": 9.441, "c": 9.445, "alpha": 109.57, "beta": 109.27, "gamma": 109.32}, "sites": [["La", "1a", 0, 0, 0], ["La", "1a", 0.0273, 0.7492, 0.2207], ["La", "1a", 0.2251, 0.9698, 0.6977], ["La", "1a", 0.2866, 0.4686, 0.254], ["La", "1a", 0.5058, 0.9419, 0.4379], ["La", "1a", 0.7777, 0.4645, 0.7449], ["Y", "1a", 0.0022, 0.4958, 0.5035], ["Y", "1a", 0.2469, 0.2236, 0.4767], ["Y", "1a", 0.2548, 0.7129, 0.9662], ["Y", "1a", 0.468, 0.6835, 0.724], ["Y", "1a", 0.5, 0.4378, 0.9396], ["Y", "1a", 0.5421, 0.2554, 0.2214], ["Y", "1a", 0.7157, 0.9709, 0.1839], ["Y", "1a", 0.7513, 0.2195, 0.9732], ["Y", "1a", 0.7532, 0.7172, 0.4664], ["Y", "1a", 0.9682, 0.1847, 0.7167], ["O", "1a", 0.0151, 0.2586, 0.9928], ["O", "1a", 0.022, 0.7472, 0.9556], ["O", "1a", 0.0258, 0.4427, 0.7256], ["O", "1a", 0.2104, 0.4478, 0.4688], ["O", "1a", 0.2231, 0.2382, 0.7197], ["O", "1a", 0.2451, 0.6814, 0.1925], ["O", "1a", 0.2619, 0.7468, 0.7418], ["O", "1a", 0.2917, 0.0027, 0.4836], ["O", "1a", 0.2969, 0.2114, 0.246], ["O", "1a", 0.4805, 0.9882, 0.1924], ["O", "1a", 0.4921, 0.1882, 0.9511], ["O", "1a", 0.4953, 0.6878, 0.9842], ["O", "1a", 0.5096, 0.4567, 0.701], ["O", "1a", 0.5253, 0.4937, 0.2019], ["O", "1a", 0.5347, 0.7277, 0.5227], ["O", "1a", 0.7065, 0.9496, 0.9294], ["O", "1a", 0.7193, 0.1854, 0.7108], ["O", "1a", 0.7424, 0.4787, 0.4911], ["O", "1a", 0.7683, 0.9591, 0.4349], ["O", "1a", 0.7707, 0.4805, 0.0073], ["O", "1a", 0.798, 0.2522, 0.2419], ["O", "1a", 0.9768, 0.9456, 0.7268], ["O", "1a", 0.98, 0.9919, 0.2482], ["O", "1a", 0.9807, 0.6994, 0.435]], "relaxed_in": "r²SCAN", "starting_structure": "a guess, made by putting other elements into another crystal's structure, and relaxing or resizing it with learned potentials"}, "ground_state": {"method": "r²SCAN", "program": "dft", "energy_above_hull_meV_per_atom": 26, "magnetic_order": "none"}, "notes_on_the_results": {"notes": ["The electrons' response keeps r²SCAN's own gap, which is about 4.0 eV on its k-mesh, though a mesh can miss the band edges. The cell is clamped, as above its acoustic resonances, so the part that a piezoelectric strain adds is left out.", "The product n³r is largest for about the same light and field as r.", "The ratio of n³r to the clamped permittivity along the field is largest for about the same light and field as r."]}, "run_times": {"this_property": ["r²SCAN DFPT Raman tensors and χ⁽²⁾ with their ground state (40 atoms, 2×2×2 k-mesh, further k-points of its own for the field's response): 3.0 min on 16 vCPUs (AMD EPYC).", "r²SCAN DFPT Γ-point phonons, permittivity and Born charges with their ground state (40 atoms, 3×3×3 k-mesh, further k-points of its own for the field's response): 6.9 min on 16 vCPUs (AMD EPYC).", "Together these used 2.6 vCPU-hours."]}}